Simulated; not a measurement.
{"formula": "Sr2SiS4", "space_group": "P2_1/m", "property": "refractive index and optical absorption", "method": {"name": "r²SCAN by independent particles, moved to HSE06's gap, without excitons, local fields, phonons or spin–orbit coupling", "program": "dft", "known_error": "In our tests on 54 crystals with direct gaps over 1.2 eV, it missed the refractive index measured below the gap by 3% on average, while Abbe numbers were about a quarter too high, and absorption near the edge was often only half the measured."}, "notes": ["The onsets share the error of HSE06's gap. In our tests on 150 semiconductors to which it gave 1 to 4 eV, HSE06 missed the measured gap by 0.3 eV on average, and was up to about 1 eV too narrow in ionic ones.", "Coordinates of k are in the reciprocal axes of the conventional cell.", "The remaining notes are on the crystal's structure and ground state.", "The gap in r²SCAN is typically 20 to 30% too narrow, by our tests."], "caution": "The crystal's structure or ground state is in some doubt; see the notes after the results.", "values": {"refractive_index_at_long_wavelengths": 2.13, "electronic_permittivity": 4.53, "refractive_index_at_589_nm": 2.2, "refractive_index_at_589_nm_by_polarisation": {"along b": 2.18, "nearly perpendicular to the bc plane": 2.19, "at 7° from c": 2.22}, "birefringence_at_long_wavelengths": 0.04, "birefringence_at_589_nm": 0.043, "abbe_number": 23, "onset_of_direct_absorption_at_1_per_μm_eV": 4.49, "onset_above_band_gap_eV": 0.53, "onset_of_direct_absorption_at_10_per_μm_eV": 4.96, "direct_absorption_at_589_nm_per_μm": 0, "efficiency_of_an_ideal_solar_cell_0.5_μm_thick_by_direct_absorption_percent": 0.0}, "structure": {"cell": {"a": 6.605, "b": 6.658, "c": 8.256, "beta": 108.23}, "sites": [["Sr", "2e", 0.2163, 0.25, 0.0485], ["Sr", "2e", 0.2749, 0.25, 0.5706], ["Si", "2e", 0.7787, 0.25, 0.2031], ["S", "2e", 0.583, 0.25, 0.3647], ["S", "2e", 0.6129, 0.25, 0.938], ["S", "4f", 0.0103, 0.5016, 0.7373]], "relaxed_in": "r²SCAN", "starting_structure": "a calculated one from the Materials Project"}, "measured": ["The measured optical gap is about 4.35 eV, the onset of absorption, at an unstated temperature, by diffuse reflectance, on a powder, taken here to be of the form with space group P2_1/m (Parmentier et al., Materials, 2013).", "A measured optical gap includes the effect of vibrations, which usually narrow it, by as much as 1 eV in the widest gaps. The exciton's binding lowers it too, and only some calculations include that. It can lie above a calculated one where the gap is indirect or forbidden, or where it is read from a Tauc plot, which depends on the kind of transition that is assumed."], "ground_state": {"method": "r²SCAN", "program": "dft", "energy_above_hull_meV_per_atom": 0, "magnetic_order": "none"}, "notes_on_the_results": {"notes": ["Every transition is moved up by 0.59 eV, which makes the least direct gap 4.16 eV, as in HSE06. The band gap in HSE06 is 3.96 eV, and without phonons nothing is absorbed between the two.", "The transition across r²SCAN's least direct gap, at the zone-boundary point k = (0.5, 0, 0), is weak: its Kane energy 2|p|²/m is 0.15 eV, as a mean over polarisations. The first transition at that point whose mean Kane energy is 1 eV or more lies 1.21 eV higher.", "Direct absorption that is under 1 per μm, but can still matter in a thick piece, begins at the least direct gap of 4.16 eV.", "Some polarisation reaches 1 per μm at 4.42 eV, and at 4.69 eV all of them do, a spread of 0.28 eV.", "Up to 11 eV, the mean ε₂, smoothed, has a peak of 8.1 at 8.3 eV.", "The remaining notes are on the crystal's structure and ground state.", "Learned potentials relaxed some other structures of this formula and put them higher, and DFT didn't calculate them, so one may still be lower."]}, "run_times": {"this_property": ["HSE06 single point with band energies (14 atoms, 3×3×3 k-mesh, bands at 2 k-points): 52 s on 16 vCPUs (AMD EPYC).", "r²SCAN single point with independent-particle optics, 2 runs (14 atoms, 60 k-points): 18 s (1 k-point for the optics, 52 empty bands) and 7.2 min (84 empty bands) on 4 vCPUs (AMD EPYC).", "Together these used 44 vCPU-minutes."]}}